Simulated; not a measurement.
{"material": "amorphous SiO₂/largely crystalline HfO₂ with an oxide layer of 50% Lu and 50% Ti", "family": "dipole layers between amorphous silica and largely crystalline hafnia", "design": {"dopant": "Lu", "codopant": "Ti", "share": 50}, "added_cations_1e14_per_cm2": {"Lu": 3.63, "Ti": 3.63}, "method": "Learned potentials made this structure. NEP89 quenched the two films, and PET-MAD relaxed them, and then, with every mass set to 25 u, melted the middle of the stack at 5000 K, held it at 3200 K for 4.5 ps, cooled it to 1400 K in 9 ps and then to 100 K, and relaxed it. r²SCAN at 500 eV (PAW, Γ point, dipole correction) then relaxed it for up to 12 steps, towards 0.12 eV/Å. Atoms tagged 0 stayed where the potentials put them, and those tagged 2 moved as one body. The undoped stacks' and crystalline oxides' values were calculated beforehand in the DFT code, with the same PAW files. A threshold shift is the vacuum step of a blank, which is the same stack with a layer of HfO₂, less this stack's.", "check_against_measurements": "This method missed its check: for six elements, differences between mean shifts were 0.32 V off, where 0.25 was allowed and predicting no change gives 0.44. That supports a large change's direction, and not its size. The other quantities are unchecked. No measured shift was compared for Lu. Measured with Ti alone, in other stacks: about +0.25 V for 1 nm of its oxide (Maeng et al., Applied Physics Letters 96, 082905, 2010).", "limits": "There is no silicon channel, gate metal or fixed charge, and the layer was put at the interface by hand. The potentials have no explicit long-range electrostatics. PET-MAD's energies favour large dipoles more than r²SCAN's do, so it probably exaggerates differences between layers. The slab's free faces can set its gap. The melt's height is fixed by an assumed volume for each oxide, which the added thickness mostly repeats.", "note": "This is one small glass. Its step scatters from glass to glass by 0.6 to 1.2 V, depending on the layer, so only the mean of many is a prediction. A state's shares are as the DFT code divides it among the atoms, and another division would give other shares.", "zero_of_the_shifts": "The blank only adds HfO₂ to HfO₂, which should shift nothing, yet its vacuum step lies 0.26 ± 0.05 V from that of the stack with no layer, for an unknown cause. So the zero of these shifts is unsure by about that much, and those from the blank were mostly more negative than the measured ones. This layer's mean shift is negative from the blank and positive from the stack with no layer, so the calculation doesn't show which way it moves a threshold.", "threshold_shift_of_all_cells_V": {"mean": -0.128, "standard_error": 0.069, "cells": 127, "mean_from_the_stack_with_no_layer": 0.135}, "r2SCAN": {"vacuum_step_hafnia_less_silica_eV": -1.978, "slab_gap_eV": 2.233, "highest_filled_state_shares": {"O": 0.94, "Si": 0.03, "Hf": 0.0, "Lu": 0.02, "Ti": 0.0}, "lowest_empty_state_shares": {"O": 0.21, "Si": 0.0, "Hf": 0.07, "Lu": 0.0, "Ti": 0.71}, "threshold_shift_V": 0.923, "largest_force_left_eV_per_angstrom": 0.064, "dopants": {"Lu": {"effective_coordination_number": 5.28, "oxygen_bond_angstrom": 2.224, "share_of_its_oxygens_on_Si": 0.52, "share_of_its_oxygens_on_Hf": 0.52}, "Ti": {"effective_coordination_number": 4.23, "oxygen_bond_angstrom": 1.86, "share_of_its_oxygens_on_Si": 0.18, "share_of_its_oxygens_on_Hf": 0.76}}, "Si_O_Si_bridges": 41, "oxygens_on_one_Si": 14, "O_O_bonds": 0}, "structure_from_the_learned_potentials": {"cell_angstrom": [10.5, 10.5, 29.0], "elements": "O Si O O O Si Si Si Si O O Si O O Si O O Si O O O Si O O O O O Si Si Si O O O O O Si O Si O Si O O O Si Si O O O Si Si O O Si O Si O O O O O O Si O O Si O O O O O O Si Hf O O Hf O Hf O Hf O O Hf O Hf O O O O O Hf Hf Hf O O Hf O O O Hf O Hf O Hf O O O O Hf Hf Hf Hf O Hf O O O Hf O O O O O Hf O Hf O O O O Hf O O O O Hf O O O O O Hf O O O Lu O Lu Ti O O O Ti O Lu Ti O O O O Ti Lu O O O O", "tags": "0001011010000111101011011110001101000101110000011001111010000110010101112222112111222211111122212211222211112211122221122121221111122111212222111111111111111111111111", "positions_angstrom": [[9.705, 2.914, 5.419], [5.353, 4.503, 6.83], [2.316, 9.972, 5.944], [5.701, 3.813, 10.809], [0.91, 6.389, 7.76], [5.791, 6.356, 14.509], [5.04, 0.453, 13.061], [0.956, 6.766, 6.161], [0.017, 6.494, 11.234], [6.154, 0.969, 8.026], [7.594, 1.298, 5.857], [10.492, 2.656, 8.57], [0.578, 3.699, 7.474], [7.362, 8.515, 10.533], [4.522, 2.66, 11.128], [1.213, 7.083, 10.234], [2.132, 10.004, 10.403], [9.18, 1.547, 6.196], [5.587, 10.278, 10.171], [6.654, 5.392, 6.451], [0.233, 4.906, 11.584], [2.311, 9.759, 12.021], [1.204, 1.643, 8.948], [0.944, 10.336, 12.736], [4.742, 7.999, 10.978], [5.466, 1.86, 12.248], [8.314, 3.87, 12.012], [7.882, 5.614, 7.456], [3.874, 9.891, 6.481], [2.011, 6.292, 8.946], [10.465, 7.226, 12.656], [6.518, 6.144, 10.182], [5.508, 2.968, 6.313], [4.321, 3.567, 14.43], [10.183, 0.298, 5.846], [0.75, 9.684, 6.409], [4.953, 0.424, 5.778], [7.766, 7.15, 9.784], [9.308, 1.839, 7.794], [2.951, 3.941, 13.562], [10.145, 0.154, 10.5], [3.367, 3.375, 12.017], [0.666, 5.363, 5.337], [6.073, 1.426, 6.46], [3.725, 6.947, 6.643], [9.153, 5.271, 6.612], [5.13, 4.514, 8.451], [2.734, 5.22, 9.914], [9.785, 3.601, 11.433], [10.303, 4.247, 6.153], [4.221, 5.457, 6.186], [9.803, 3.313, 9.836], [0.934, 0.085, 9.44], [8.855, 0.418, 13.063], [6.297, 4.688, 9.543], [3.804, 10.355, 8.045], [10.441, 2.258, 12.113], [2.442, 7.147, 5.707], [4.506, 8.368, 6.406], [0.769, 9.697, 8.043], [0.193, 8.203, 5.944], [5.918, 9.023, 11.112], [6.009, 9.732, 12.611], [7.91, 7.113, 8.107], [4.909, 0.551, 8.994], [2.596, 8.253, 12.553], [7.689, 4.542, 8.677], [4.211, 1.846, 9.786], [3.37, 6.848, 8.239], [3.526, 0.213, 12.553], [9.152, 6.63, 10.372], [10.168, 0.648, 12.093], [1.032, 6.455, 23.224], [1.024, 2.453, 21.656], [1.032, 4.978, 21.84], [4.53, 1.201, 23.236], [6.919, 5.511, 17.396], [0.326, 5.539, 17.311], [2.782, 5.305, 23.656], [9.719, 10.38, 17.293], [6.194, 1.148, 19.667], [9.809, 6.451, 18.964], [6.279, 3.864, 22.13], [6.282, 0.053, 23.663], [1.028, 1.198, 23.236], [8.028, 10.232, 21.842], [7.59, 2.628, 14.753], [2.881, 3.612, 20.042], [9.626, 8.792, 20.066], [7.716, 2.998, 17.663], [4.464, 2.173, 15.962], [6.482, 10.23, 18.196], [8.03, 6.454, 23.227], [4.526, 7.702, 21.649], [1.03, 10.233, 21.835], [8.01, 4.243, 16.179], [2.779, 2.495, 23.61], [8.025, 2.454, 21.65], [4.492, 6.438, 15.483], [0.909, 2.542, 16.082], [6.282, 7.744, 23.604], [8.029, 1.203, 23.234], [4.531, 10.229, 21.847], [2.78, 3.863, 22.134], [9.785, 3.259, 19.93], [6.766, 5.044, 14.807], [2.692, 1.42, 16.239], [1.776, 6.673, 18.218], [6.28, 9.116, 22.132], [9.779, 9.119, 22.12], [8.105, 7.443, 19.565], [0.904, 7.954, 19.474], [6.323, 6.393, 19.771], [4.53, 6.449, 23.231], [2.774, 7.747, 23.601], [9.772, 2.499, 23.612], [8.026, 7.704, 21.642], [1.219, 2.596, 19.429], [2.779, 1.173, 19.254], [9.781, 5.309, 23.654], [4.529, 4.978, 21.841], [8.446, 0.505, 18.737], [9.78, 7.75, 23.591], [4.483, 2.281, 19.408], [4.526, 2.45, 21.651], [2.778, 9.115, 22.126], [9.634, 8.871, 15.76], [4.267, 6.246, 18.274], [7.824, 8.448, 17.799], [6.214, 3.706, 19.92], [7.951, 2.344, 19.49], [9.781, 0.055, 23.652], [6.28, 5.303, 23.655], [0.425, 1.444, 17.864], [0.814, 9.365, 18.056], [4.711, 7.758, 19.548], [2.775, 0.052, 23.655], [2.606, 5.52, 13.294], [8.029, 4.982, 21.839], [1.032, 7.704, 21.638], [6.277, 2.495, 23.605], [9.778, 3.866, 22.135], [6.42, 8.945, 19.964], [4.703, 3.49, 17.695], [1.765, 3.218, 14.387], [3.626, 6.385, 11.537], [5.405, 5.925, 12.976], [1.452, 7.269, 14.046], [8.288, 0.942, 14.774], [4.934, 0.938, 17.528], [9.092, 6.222, 16.27], [4.792, 8.99, 17.993], [3.119, 6.836, 16.674], [7.596, 0.054, 16.256], [6.542, 3.859, 13.04], [8.236, 7.82, 16.038], [2.822, 8.682, 19.921], [9.94, 1.15, 15.573], [1.614, 6.019, 15.83], [9.98, 3.964, 16.09], [5.694, 5.019, 18.513], [2.926, 10.147, 17.663], [6.818, 7.6, 14.864], [5.2, 0.835, 14.616], [2.699, 8.45, 16.144], [1.347, 3.813, 17.754]]}, "structure_after_r2SCAN": {"cell_angstrom": [10.5, 10.5, 29.0], "elements": "O Si O O O Si Si Si Si O O Si O O Si O O Si O O O Si O O O O O Si Si Si O O O O O Si O Si O Si O O O Si Si O O O Si Si O O Si O Si O O O O O O Si O O Si O O O O O O Si Hf O O Hf O Hf O Hf O O Hf O Hf O O O O O Hf Hf Hf O O Hf O O O Hf O Hf O Hf O O O O Hf Hf Hf Hf O Hf O O O Hf O O O O O Hf O Hf O O O O Hf O O O O Hf O O O O O Hf O O O Lu O Lu Ti O O O Ti O Lu Ti O O O O Ti Lu O O O O", "tags": "0001011010000111101011011110001101000101110000011001111010000110010101112222112111222211111122212211222211112211122221122121221111122111212222111111111111111111111111", "positions_angstrom": [[9.705, 2.914, 5.419], [5.353, 4.503, 6.83], [2.316, 9.972, 5.944], [5.783, 3.75, 10.747], [0.91, 6.389, 7.76], [6.064, 6.272, 14.27], [5.17, 0.383, 12.936], [0.956, 6.766, 6.161], [0.04, 6.477, 11.22], [6.154, 0.969, 8.026], [7.594, 1.298, 5.857], [10.492, 2.656, 8.57], [0.578, 3.699, 7.474], [7.415, 8.51, 10.465], [4.588, 2.629, 11.039], [1.228, 7.089, 10.228], [2.206, 10.021, 10.368], [9.18, 1.547, 6.196], [5.587, 10.278, 10.168], [6.654, 5.392, 6.451], [0.294, 4.899, 11.599], [2.386, 9.75, 11.977], [1.204, 1.643, 8.948], [1.029, 10.348, 12.698], [4.776, 7.98, 10.922], [5.542, 1.789, 12.116], [8.402, 3.847, 12.007], [7.882, 5.614, 7.456], [3.874, 9.891, 6.481], [2.011, 6.292, 8.946], [10.441, 7.243, 12.615], [6.538, 6.14, 10.17], [5.508, 2.968, 6.313], [4.429, 3.491, 14.292], [10.183, 0.298, 5.846], [0.75, 9.684, 6.409], [4.953, 0.424, 5.778], [7.802, 7.122, 9.767], [9.308, 1.839, 7.794], [3.058, 3.908, 13.426], [10.198, 0.099, 10.445], [3.435, 3.326, 11.904], [0.666, 5.363, 5.337], [6.073, 1.426, 6.46], [3.725, 6.947, 6.643], [9.153, 5.271, 6.612], [5.13, 4.514, 8.451], [2.708, 5.183, 9.882], [9.864, 3.59, 11.422], [10.303, 4.247, 6.153], [4.221, 5.457, 6.186], [9.824, 3.334, 9.829], [0.988, 0.078, 9.408], [8.904, 0.287, 12.879], [6.308, 4.696, 9.521], [3.804, 10.355, 8.045], [10.494, 2.219, 12.073], [2.442, 7.147, 5.707], [4.506, 8.368, 6.406], [0.769, 9.697, 8.043], [0.193, 8.203, 5.944], [5.969, 8.981, 11.032], [6.12, 9.649, 12.532], [7.91, 7.113, 8.107], [4.909, 0.551, 8.994], [2.594, 8.237, 12.509], [7.689, 4.542, 8.677], [4.197, 1.844, 9.717], [3.37, 6.848, 8.239], [3.619, 0.156, 12.555], [9.174, 6.564, 10.353], [10.249, 0.609, 12.002], [1.356, 6.106, 22.839], [1.348, 2.104, 21.271], [1.356, 4.629, 21.455], [4.854, 0.852, 22.851], [7.533, 5.386, 17.392], [0.662, 5.23, 17.002], [3.106, 4.955, 23.271], [10.021, 10.051, 16.966], [6.522, 0.842, 19.333], [10.161, 6.129, 18.598], [6.604, 3.515, 21.745], [6.606, -0.297, 23.278], [1.352, 0.848, 22.851], [8.352, 9.882, 21.457], [7.736, 2.502, 14.574], [3.203, 3.317, 19.667], [9.909, 8.428, 19.682], [7.905, 2.765, 17.349], [4.686, 2.072, 15.748], [6.766, 9.964, 17.835], [8.355, 6.104, 22.842], [4.851, 7.352, 21.264], [1.354, 9.884, 21.45], [8.279, 4.066, 15.928], [3.103, 2.145, 23.226], [8.349, 2.105, 21.266], [4.785, 6.446, 15.231], [1.12, 2.235, 15.771], [6.607, 7.395, 23.219], [8.354, 0.853, 22.85], [4.855, 9.88, 21.462], [3.104, 3.513, 21.75], [10.105, 2.955, 19.557], [6.912, 4.928, 14.733], [2.946, 1.21, 15.936], [2.151, 6.332, 17.95], [6.604, 8.767, 21.747], [10.103, 8.769, 21.736], [8.398, 7.07, 19.128], [1.215, 7.639, 19.12], [6.569, 6.09, 19.57], [4.855, 6.1, 22.846], [3.098, 7.398, 23.216], [10.097, 2.149, 23.227], [8.35, 7.355, 21.256], [1.55, 2.283, 19.07], [3.098, 0.881, 18.957], [10.105, 4.96, 23.269], [4.854, 4.628, 21.456], [8.749, 0.232, 18.368], [10.105, 7.4, 23.206], [4.816, 1.994, 19.067], [4.851, 2.101, 21.266], [3.103, 8.766, 21.742], [10.125, 8.596, 15.332], [4.67, 5.994, 17.894], [8.313, 8.198, 17.391], [6.541, 3.399, 19.596], [8.274, 2.039, 19.127], [10.106, -0.295, 23.267], [6.604, 4.953, 23.27], [0.747, 1.092, 17.554], [1.112, 9.047, 17.718], [5.004, 7.49, 19.169], [3.1, -0.297, 23.27], [2.742, 5.474, 13.208], [8.354, 4.632, 21.454], [1.356, 7.354, 21.253], [6.601, 2.146, 23.22], [10.102, 3.517, 21.75], [6.765, 8.608, 19.528], [5.044, 3.304, 17.418], [1.882, 3.088, 14.163], [3.638, 6.366, 11.476], [5.615, 5.798, 12.79], [1.368, 7.448, 14.073], [8.391, 0.801, 14.561], [5.198, 0.734, 17.252], [9.465, 5.998, 15.83], [5.075, 8.74, 17.61], [3.379, 6.662, 16.363], [7.835, -0.273, 15.947], [6.608, 3.738, 12.933], [8.645, 7.589, 15.615], [3.138, 8.39, 19.557], [10.097, 0.903, 15.311], [1.866, 5.873, 15.553], [10.212, 3.676, 15.909], [6.1, 4.785, 18.266], [3.209, 9.93, 17.327], [7.161, 7.464, 14.527], [5.501, 0.766, 14.462], [2.879, 8.276, 15.842], [1.684, 3.499, 17.398]]}, "run_times": ["melt and quench of 2 cells with the learned potential PET-MAD, 64 runs (166 atoms): 2,174 to 5,168 s each on 4 vCPUs (AMD EPYC, Intel Xeon).", "r²SCAN relaxation, 128 runs (166 atoms): 127 to 1,199 s each on 16 vCPUs (AMD EPYC, Intel Xeon).", "HSE06 single point, 3 runs (166 atoms): 508 to 997 s each on 16 vCPUs (AMD EPYC, Intel Xeon)."]}